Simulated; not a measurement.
{"formula": "KZn2(BO3)Cl2", "space_group": "R32", "property": "Bader charges", "method": {"name": "r²SCAN, with Bader's analysis of the density", "program": "our DFT code", "known_error": "In our tests on over 100 crystals, our DFT code's and VASP's mean charges of an element differed by 0.01 e in the median, and by about 0.3 e at most, in perchlorates, where our DFT code's match a calculation with all the electrons."}, "notes": ["A Bader charge is not an oxidation state: in a salt it's usually smaller, and in an alloy it also counts how the atoms share the space.", "Our own script averages the atoms' charges, and gives any maximum of the density on a bond between two like atoms of a non-metal or metalloid to those atoms.", "The remaining notes are on the crystal's structure and ground state.", "The gap in r²SCAN is typically 20 to 30% too narrow, by our tests."], "values": {"mean_charges_e": {"K": 0.88, "Zn": 1.32, "B": 2.42, "O": -1.49, "Cl": -0.73}, "mean_basin_volumes_Å3": {"K": 22.6, "Zn": 11.4, "B": 1.7, "O": 16.7, "Cl": 37.3}}, "structure": {"cell": {"a": 4.948, "c": 26.383}, "sites": [["K", "3a", 0, 0, 0], ["Zn", "6c", 0, 0, 0.1944], ["B", "3b", 0, 0, 0.5], ["O", "9e", 0.2774, 0, 0.5], ["Cl", "6c", 0, 0, 0.2798]], "relaxed_in": "r²SCAN", "starting_structure": "a calculated one from the Materials Project"}, "ground_state": {"method": "r²SCAN", "program": "our DFT code", "energy_above_hull_meV_per_atom": 0, "magnetic_order": "none"}, "notes_on_the_results": {"notes": ["The basins leave out 8% of the cell, where the density is under 0.001 electrons per bohr³."]}, "run_times": {"this_property": ["Our DFT code, r²SCAN single point with Bader charges (9 atoms, 242 k-points): 14 s on 4 vCPUs (AMD EPYC)."]}}